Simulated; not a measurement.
{"fragment": "NH2NH", "formula": "H3N2", "face": "Mo(321)", "about": "Part of a network of reactions for the thermal atomic layer deposition of Mo on itself. The slab was cut from the crystal at rev-vdW-DF2's lattice (a = 3.149 Å), and is 8.2 Å thick, with its lowest 45% of atoms held. It has narrow (110) terraces, between close-packed steps. In rev-vdW-DF2's tests of this slab with Cl, CO and an adatom, a finer k-mesh than the energies' moved an energy of adsorption by up to 0.02 eV (0.9%), a wider cell (where the site was the same) by 0.010 eV (0.5%), and more held layers by 0.007 eV (0.4%), where the percentages are of those energies' mean size.", "method": "Plane-wave PAW DFT. rev-vdW-DF2 made the structures and vibrations, from starts that learned potentials proposed, and r²SCAN+rVV10, optB88-vdW and RPBE are single points on those structures. optB88-vdW is close kin to rev-vdW-DF2, so their agreement shows little, and RPBE has no dispersion, so it binds large fragments too weakly. A star marks what is adsorbed. Each fragment is alone in its cell on a clean face, where a film that grows is crowded and rough. Energies are electronic, with no zero-point energy unless they say so. The slab is Mo66, with its lowest 30 atoms held, in a cell of 1.11 nm² by 25 Å, with a dipole correction. Its k-mesh is 2×2 shifted for structures and 3×3 for energies, which are extrapolated from a Gaussian smearing of 0.2 eV. Each energy had a search for lower electronic states. rev-vdW-DF2's also tested for a magnet, and the other methods have spin only where it found one. Free molecules and solids were relaxed in rev-vdW-DF2 too, in cells and meshes of their own, and each method has one cutoff for them and the slab. Atoms count as bonded within 1.22 times the sum of their covalent radii plus 0.1 Å, and hollows of different stacking aren't told apart. Wavenumbers are with the slab held still, so by the reduced mass the stretch of a bond to one of its atoms is too low, by up to about half where that atom is much the lighter.", "search": "The learned potential PET-MAD relaxed 40 starts, which were made by docking it at random sites. It then tried 16 changes to the lowest. Another learned potential relaxed 96 more starts. DFT relaxed 5 of the proposed structures.", "known_errors": ["Against 9 binding energies of H, O and small molecules on Ru, Rh and Ir, derived from measurements, the mean absolute error was 0.33 eV (29% of the mean size) in rev-vdW-DF2, 0.49 (43%) in r²SCAN+rVV10, 0.33 (29%) in optB88-vdW and 0.29 (25%) in RPBE. In rev-vdW-DF2, all of them were too strong. RPBE's error is mostly that of NH₃ and two alkanes, which it binds too weakly or not at all. In rev-vdW-DF2, 7 differences between them of over 0.2 eV (0.61 on average) were 25% off, and 100% had the right sign. So rev-vdW-DF2 missed our pass mark (0.2 eV and 25%, with differences under 50% off and 85% right in sign). Trends between faces are barely tested. No measured case had a halogen, a precursor or a large ligand, or was on Mo or a compound.", "A random 75 early fragments were searched again, about three times as hard and from another seed. In rev-vdW-DF2 that found a state over 0.1 eV lower (3% of a mean formation energy) in 6 of them, by at most 0.8 eV. The larger ones among them had had about 50 to 65 starts on PET-MAD, where later ones have 112."], "formation_energy_eV": {"reaction": "2 NH3(g) → NH2NH* + 1.5 H2(g)", "rev-vdW-DF2": -0.35, "r²SCAN+rVV10": -0.35, "optB88-vdW": -0.36, "RPBE": 0.53, "range": "0.89 eV, 224% of their mean size (0.01 eV without RPBE)", "signs": "differ, but only by RPBE's"}, "in_rev-vdW-DF2": {"bonded": "N to 2 Mo; N to 1 Mo", "bonds_to_the_slab_Å": {"N1–Mo(s)": [2.17, 2.21], "N3–Mo(s)": [2.32]}, "own_bonds_Å": {"N1–H2": 1.03, "N1–N3": 1.46, "N3–H4": 1.03, "N3–H5": 1.03}, "bader_charge_e": -0.52, "bader_charges_e": {"N1": -0.86, "H2": 0.34, "N3": -0.73, "H4": 0.36, "H5": 0.36}, "work_function_eV": {"clean": 4.45, "with_it": 3.78}, "d_band_centre_of_the_bonded_atoms_when_clean_eV": -0.17, "largest_move_of_a_slab_atom_Å": 0.12, "wavenumbers_cm-1": "174 179 328 350 452 554 684 871 1038 1189 1298 1554 3249 3285 3343", "poses_and_their_eV_above_it_on_the_structures_mesh": [["N to 2 Mo; N to 1 Mo", 0.0], ["N to 2 Mo; N to 1 Mo", 0.02], ["N to 2 Mo; N to 1 Mo", 0.08], ["N to 2 Mo; N to 1 Mo", 0.17], ["N to 2 Mo", 0.27]], "structure_Å": "N1 0.00 0.00 1.59; H2 0.24 0.29 2.55; N3 -1.13 -0.93 1.60; H4 -1.92 -0.54 2.13; H5 -0.86 -1.84 2.01; Mo(s) -0.45 1.45 0.04; Mo(s) 1.48 -0.56 0.05; Mo(s) -1.46 -1.04 -0.69"}, "run_times": ["a search for a fragment's poses with the learned potential PET-MAD (71 atoms): 134 s on 16 vCPUs (AMD EPYC).", "relaxations with a learned potential, and not DFT (71 atoms): 5 s on one shared H100.", "rev-vdW-DF2 relaxation of a slab, 6 runs (66 to 71 atoms): 29 to 197 s each on 16 vCPUs (AMD EPYC).", "rev-vdW-DF2 single point on a slab, with a search for lower electronic states, 3 runs (66 to 71 atoms): 16 to 396 s each on 16 vCPUs (AMD EPYC).", "r²SCAN+rVV10 single point on a slab, with a search for lower electronic states, 2 runs (66 to 71 atoms): 117 to 238 s each on 16 vCPUs (AMD EPYC).", "optB88-vdW single point on a slab, with a search for lower electronic states, 2 runs (66 to 71 atoms): 36 to 81 s each on 16 vCPUs (AMD EPYC).", "RPBE single point on a slab, with a search for lower electronic states, 2 runs (66 to 71 atoms): 34 to 64 s each on 16 vCPUs (AMD EPYC).", "rev-vdW-DF2 force constants of an adsorbate by finite differences in the DFT code (71 atoms): 639 s on 16 vCPUs (AMD EPYC)."]}